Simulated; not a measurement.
{"formula": "LaPt2ZnGa2", "space_group": "P-3m1", "property": "orbital make-up of the electronic states", "method": {"name": "r²SCAN, with Löwdin's projections of the states", "program": "our DFT code", "known_error": "In our tests on 61 crystals, our DFT code and VASP agreed within 0.05 eV on a centre and 1 point on a share nine times in ten, but another choice of orbitals often changes a share by 10 to 60% of itself, and typically moves a centre by 0.1 eV, or by 0.3 for an early metal's d and 0.7 for a metal's p."}, "notes": ["Our DFT code projects the states on free atoms' orbitals, made orthogonal by Löwdin's method, and our own script averages over energy, so counts and shares are approximate.", "A shell's centre is the mean energy of the middle 80% of its filled states, over all its element's atoms, and its marks are the means around their 10% and 90% points. Its count includes its share of the bonds, so a formally empty shell has one too.", "In our tests against measurement (in arXiv:1505.05245 and arXiv:2007.11150), r²SCAN put the d states of Zn and Cd 1.6 to 3.2 eV too high.", "Energies are from the Fermi level, and states are counted down to −12 eV, or −17 for La 5d, Zn 3d, Ga 4s and Ga 4p. A shell may have gaps between its marks, so its centre is a mean and needn't be a level. Weight in a distant band can pull a mark far out, and the centre too.", "Densities of states are of both spins, and are converged to about 5%, except beside narrow peaks and in dips. Those at the Fermi level are averaged over about 0.1 eV, so beside a steep edge they take in its tail.", "The rest of the states lies in shells that aren't named, such as most elements' outer s, or in no orbital, as between the atoms. Most metals' empty p shells aren't projected on, so their neighbours' counts and shares take in part of that weight.", "The d shell of La is wide enough to take in part of the neighbours' states, so its weight in the filled states and at the Fermi level can be too high.", "The f shell of La is empty in the free atom, so its count is mixed in from other states, and its weight in the filled states and at the Fermi level depends much on the projection.", "These states are calculated without spin–orbit coupling, which would split Pt 5d."], "structure": {"cell": {"a": 4.345, "c": 6.971}, "sites": [["La", "1a", 0, 0, 0], ["Pt", "2d", "1/3", "2/3", 0.3037], ["Zn", "1b", 0, 0, 0.5], ["Ga", "2d", "1/3", "2/3", 0.6873]], "relaxed_in": "r²SCAN", "starting_structure": "a calculated one from the Alexandria database"}, "values": {"filled_shells": {"La 5d": {"electrons_per_atom": 2.0, "centre_eV": -2.72, "lower_mark_eV": -6.6, "upper_mark_eV": -0.3}, "La 4f": {"electrons_per_atom": 0.2, "centre_eV": -1.97, "lower_mark_eV": -4.6, "upper_mark_eV": -0.2}, "Pt 5d": {"electrons_per_atom": 9.0, "centre_eV": -3.67, "lower_mark_eV": -5.4, "upper_mark_eV": -2.4}, "Zn 3d": {"electrons_per_atom": 10.0, "centre_eV": -7.75, "lower_mark_eV": -8.1, "upper_mark_eV": -7.1}, "Ga 4s": {"electrons_per_atom": 1.3, "centre_eV": -6.98, "lower_mark_eV": -9.5, "upper_mark_eV": -1.8}, "Ga 4p": {"electrons_per_atom": 2.4, "centre_eV": -3.49, "lower_mark_eV": -7.4, "upper_mark_eV": -0.5}}, "states_at_the_fermi_level_per_eV_per_atom": 0.5, "mean_states_per_eV_per_atom_in_ranges_from_the_fermi_level": {"−1.5 to 0 eV": 0.38, "−0.3 to 0 eV": 0.47, "0 to 0.3 eV": 0.45, "0 to 1.5 eV": 0.45}, "shares_at_the_fermi_level_percent": {"Ga 4p": 37, "La 5d": 26, "Pt 5d": 18, "Ga 4s": 3, "La 4f": 3, "the rest": 11}, "states_at_the_fermi_level_per_eV_per_atom_of_its_element": {"La 5d": 0.79, "La 4f": 0.087, "Pt 5d": 0.27, "Zn 3d": 0.011, "Ga 4s": 0.05, "Ga 4p": 0.56}}, "ground_state": {"method": "r²SCAN", "program": "our DFT code", "energy_above_hull_meV_per_atom": 63, "magnetic_order": "none"}, "notes_on_the_results": {"notes": ["Within 1.5 eV of the Fermi level the density of states, per eV and atom and averaged over about 0.1 eV, is highest (0.55) at +0.40 eV. Within 1.5 eV of the Fermi level it is lowest (0.28) at −0.70 eV."]}, "run_times": {"this_property": ["Our DFT code, r²SCAN single point with density of states (6 atoms, 500 k-points, 3,240-point k-mesh for the density of states): 15 s on 16 vCPUs (AMD EPYC)."]}}